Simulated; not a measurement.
{"series": "H adatoms on metals' bcc (100) faces", "what_changes": "the substrate's metal", "about": "These values are gathered from the members' own records, and the series may have further members that aren't given here. A pair of members is compared in the methods that have both. The methods disagree on it if two put it in opposite orders, each by more than any stated margin, and it's otherwise too close to tell if one is within that margin. Signs are counted likewise. A percentage is null where the mean size is within the margin. Agreement between methods doesn't show that they're right.", "quantities": [{"quantity": "barrier for hopping, in the easiest direction, in eV", "methods_and_checks": ["Plane-wave PAW in the DFT code. Sites and paths were searched on a learned potential that was corrected to each member's first method, and were converged in every semilocal one, while any hybrid's values are single points. A barrier for hopping is the highest saddle on the lowest route that was found from the adatom's lowest site to a copy of it, less that site's energy. On flat faces, mostly of metals, r²SCAN+rVV10's barriers have a median error of 26% against 87 measurements, which misses our mark of 20%."], "members": [{"member": "Fe(100)", "RPBE": 0.079, "r²SCAN+rVV10": 0.135}, {"member": "Nb(100)", "r²SCAN+rVV10": 0.275, "PBEsol": 0.207, "RPBE": 0.279}, {"member": "Mo(100)", "note": "Its own record lists a doubt.", "PBEsol": 0.192, "r²SCAN+rVV10": 0.264}, {"member": "W(100)", "note": "Its own record lists a doubt.", "r²SCAN+rVV10": 0.425, "PBEsol": 0.421, "RPBE": 0.41}], "agreement": {"margin": 0.02, "RPBE against r²SCAN+rVV10": {"on_each_member's_sign": {"agree": 3, "disagree": 0}, "on_each_pair's_order": {"agree": 3, "disagree": 0}, "mean_difference": -0.0223, "mean_absolute_difference_as_percent_of_the_mean_size": 9.0, "mean_absolute_difference_in_changes_between_members_as_percent_of_their_mean_size": 20.7}, "PBEsol against r²SCAN+rVV10": {"on_each_member's_sign": {"agree": 3, "disagree": 0}, "on_each_pair's_order": {"agree": 2, "disagree": 0, "too_close_to_tell": 1}, "mean_difference": -0.048, "mean_absolute_difference_as_percent_of_the_mean_size": 14.9, "mean_absolute_difference_in_changes_between_members_as_percent_of_their_mean_size": 42.2}}}, {"quantity": "adsorption energy, in eV", "methods_and_checks": ["Plane-wave PAW in the DFT code. Sites and paths were searched on a learned potential that was corrected to each member's first method, and were converged in every semilocal one, while any hybrid's values are single points. An adsorption energy is from the clean slab and the free atom, and is negative where the atom binds. Against 26 measured adsorption energies of metal atoms, nearly all on metals, r²SCAN+rVV10's median error is 26% (0.53 eV; always guessing the measured median gives 15%), and it binds too strongly in 21. That misses our mark of 10%."], "members": [{"member": "Fe(100)", "RPBE": -2.533, "r²SCAN+rVV10": -2.696}, {"member": "Nb(100)", "r²SCAN+rVV10": -3.1, "PBEsol": -3.084, "RPBE": -2.866}, {"member": "Mo(100)", "note": "Its own record lists a doubt.", "PBEsol": -3.175, "r²SCAN+rVV10": -3.185, "RPBE": -2.928}, {"member": "W(100)", "note": "Its own record lists a doubt.", "r²SCAN+rVV10": -3.364, "PBEsol": -3.314, "RPBE": -3.09}], "agreement": {"margin": 0.02, "all methods": {"on_each_member's_sign": {"agree": 4, "disagree": 0}, "on_each_pair's_order": {"agree": 6, "disagree": 0}}, "r²SCAN+rVV10 against RPBE": {"on_each_member's_sign": {"agree": 4, "disagree": 0}, "on_each_pair's_order": {"agree": 6, "disagree": 0}, "mean_difference": -0.232, "mean_absolute_difference_as_percent_of_the_mean_size": 8.1, "mean_absolute_difference_in_changes_between_members_as_percent_of_their_mean_size": 20.5}, "PBEsol against RPBE": {"on_each_member's_sign": {"agree": 3, "disagree": 0}, "on_each_pair's_order": {"agree": 3, "disagree": 0}, "mean_difference": -0.23, "mean_absolute_difference_as_percent_of_the_mean_size": 7.8, "mean_absolute_difference_in_changes_between_members_as_percent_of_their_mean_size": 12.9}}}, {"quantity": "barrier for hopping, in any other direction, in eV", "methods_and_checks": ["Plane-wave PAW in the DFT code. Sites and paths were searched on a learned potential that was corrected to each member's first method, and were converged in every semilocal one, while any hybrid's values are single points. A barrier for hopping is the highest saddle on the lowest route that was found from the adatom's lowest site to a copy of it, less that site's energy. On flat faces, mostly of metals, r²SCAN+rVV10's barriers have a median error of 26% against 87 measurements, which misses our mark of 20%."], "members": [{"member": "Mo(100)", "note": "Its own record lists a doubt.", "PBEsol": 0.204, "r²SCAN+rVV10": 0.264}, {"member": "W(100)", "note": "Its own record lists a doubt.", "r²SCAN+rVV10": 0.643, "PBEsol": 0.523, "RPBE": 0.638}], "agreement": {"margin": 0.02, "all methods": {"on_each_member's_sign": {"agree": 2, "disagree": 0}, "on_each_pair's_order": {"agree": 1, "disagree": 0}}, "r²SCAN+rVV10 against PBEsol": {"on_each_member's_sign": {"agree": 2, "disagree": 0}, "on_each_pair's_order": {"agree": 1, "disagree": 0}, "mean_difference": 0.09, "mean_absolute_difference_as_percent_of_the_mean_size": 24.8, "mean_absolute_difference_in_changes_between_members_as_percent_of_their_mean_size": 18.8}}}]}